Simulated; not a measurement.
{"formula": "La2Zn2Al3", "space_group": "C2/m", "property": "optical response and colour of a metal", "method": {"name": "r²SCAN", "program": "dft", "known_error": "In our tests on 21 metals, its reflectance near 633 nm missed the measured one by 4 percentage points in the median, but by 19 to 28 in copper, TiN and AuAl₂, and in an earlier test by 38 in VN."}, "notes": ["The spectrum is that of independent particles, without local fields or spin–orbit coupling. The free electrons' damping isn't calculated, but taken as 0.1 eV. The transitions between bands are smeared by 0.1 eV, and their lifetimes, which would smooth peaks and dips, are left out.", "A reflectance is a flat surface's at normal incidence, and the colour is that of its mirror reflection in daylight. They and ε are means over polarisations. The film is free-standing and has that mean ε, and the sunlight is AM1.5G. The sphere is far smaller than the wavelength, and a value for a range is a mean over photon energy.", "r²SCAN misplaces the f levels of La, so the transitions from or to them are unreliable.", "The lowest plasmon is taken as the first energy at which ε₁ rises through zero with an ε₂ under 2, or under 5 if that zero is sharp. The strongest peak of energy loss can lie far higher. Over 8 eV ε₁ often grazes zero, so the plasmon can be many eV wide, and another zero could have counted. Its energy hasn't been tested against measurement."], "values": {"unscreened_plasma_energy_of_free_electrons_eV": 3.56, "least_unscreened_plasma_energy_over_polarisations_eV": 3.27, "polarisation_of_plasmon_and_onset": "in the direction in which the crystal conducts best", "lowest_plasmon_eV": 12.73, "interband_onset_eV": null, "reflectance_percent": {"450 nm": 62, "550 nm": 60, "633 nm": 59, "650 nm": 59}, "permittivity_at_633_nm": {"ε1": -0.19, "ε2": 28}, "interband_ε2": {"0.5 eV": 54, "0.75 eV": 38, "1 eV": 35, "1.25 eV": 30, "1.5 eV": 29, "2 eV": 27, "3 eV": 14, "5 eV": 8.3}, "plasmonic_quality_−ε1/ε2_at_633_nm": 0.01, "colour_CIELAB": {"L*": 82, "a*": -1, "b*": -2, "C*": 2}, "sunlight_absorbed_by_an_opaque_piece_percent": 40, "daylight_through_a_10_nm_film_percent": 16, "width_of_hyperbolic_range_eV": 0.0, "absorption_of_a_small_sphere_in_water_um2_per_um3": {"400 to 700 nm": 12, "700 to 1350 nm": 4.2}, "mean_interband_ε2_from_800_to_2500_nm": 35}, "structure": {"cell": {"a": 10.955, "b": 4.472, "c": 6.853, "beta": 113.57}, "sites": [["La", "4i", 0.3437, 0, 0.2222], ["Zn", "4i", 0.3517, 0, 0.7302], ["Al", "2a", 0, 0, 0], ["Al", "4i", 0.0934, 0, 0.4214]], "relaxed_in": "r²SCAN", "starting_structure": "a calculated one from the Alexandria database"}, "ground_state": {"method": "r²SCAN", "program": "dft", "energy_above_hull_meV_per_atom": 65, "magnetic_order": "none"}, "notes_on_the_results": {"notes": ["The free electrons' plasma energy is 3.56 eV (3.7 at 34° from c, 3.6 along b and 3.3 at 10° from a). The plasmon is given for light polarised in the direction in which the crystal conducts best. That polarisation's ε₁ first rises through zero at 0.82 eV, but with an ε₂ of 53 that is too damped to count as a plasmon. The lowest zero that is sharp, or has little loss, is the plasmon at 12.73 eV.", "Up to 8 eV, the mean ε₂ of the transitions between bands has a local peak of 54 at 0.5 eV. For light polarised in the direction in which the crystal conducts best, the ε₂ of the transitions between bands is already over 1 at 0.3 eV, the lowest energy that is looked at, so no onset is given. A clear window, in which it stays under 1 just above the plasmon, is looked for only where the plasmon lies under 5 eV.", "At 633 nm, by axis, ε is −5.6 + 29i at 47° from c, −1.4 + 30i along b and 6.4 + 24i at 23° from a. Depending on the polarisation, the reflectance runs from 53 to 63%, a contrast of 10 points.", "The absorption of a small sphere of it in water has no strong, clear peak between 0.5 and 5 eV, but rises to 64 μm² per μm³ by 5 eV. The sphere's plasmon needs ε₁ near −3.5 and a small ε₂.", "From 0.94 eV to 2.36 eV, ε₁ is negative for one polarisation and positive for another, and that is the widest of several such stretches. But to count as hyperbolic it has to be larger in size than ε₂ in both, and no such range is 0.05 eV wide. Within that stretch it comes nearest at 2.11 eV, where ε is −6.3 + 27i at 53° from c and 5.7 + 25i at 29° from a."]}, "run_times": {"this_property": ["r²SCAN single point with independent-particle optics (7 atoms, 420 k-points, 97 bands, k·p interpolation between the k-points): 97 s on 4 vCPUs (AMD EPYC)."]}}